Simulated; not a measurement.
{"formula": "Ti2Fe2Rh2GaAl", "space_group": "P-4m2", "property": "band gap under pressure", "method": {"name": "r²SCAN, from cells of slightly less and more volume with the shape and atoms relaxed, at 0 K", "program": "dft", "known_error": "In our tests of r²SCAN on nine mostly stiff crystals without moments, the gap's dE/d ln V was on average 1.0 eV from the measured one and its dE/dP 7 meV per GPa, though a soft crystal's error per GPa can be many times that."}, "notes": ["The remaining notes are on the crystal's structure and ground state.", "r²SCAN puts the magnetic metals Cr, Fe and Co too low in energy beside many of their compounds, so one that has been made can seem unstable, most of all where that element is among its competing phases.", "In an intermetallic compound, boride, carbide or silicide of a transition metal, the gap in r²SCAN can be too wide as well as too narrow."], "caution": "Some of these results are doubtful; see the notes after them.", "structure": {"cell": {"a": 4.19, "c": 5.926}, "sites": [["Ti", "1a", 0, 0, 0], ["Ti", "1c", 0.5, 0.5, 0.5], ["Fe", "2g", 0, 0.5, 0.2506], ["Rh", "2g", 0, 0.5, 0.7476], ["Ga", "1b", 0.5, 0.5, 0], ["Al", "1d", 0, 0, 0.5]], "relaxed_in": "r²SCAN", "starting_structure": "a calculated one from the Open Quantum Materials Database"}, "values": {"gap_slope_with_pressure_meV_per_GPa": 1.4, "gap_slope_with_log_volume_eV": -0.31, "least_direct_gap_slope_with_log_volume_eV": -0.29, "hydrostatic_bulk_modulus_GPa": 214}, "ground_state": {"method": "r²SCAN", "program": "dft", "energy_above_hull_meV_per_atom": 30, "band_gap_eV": 0.21, "magnetic_order": "none"}, "notes_on_the_results": {"notes": ["With 1% less and more volume (steps of 0.01 in ln V), and the shape and atoms relaxed, the pressure changes by +2.19 and −2.09 GPa, which is a bulk modulus of 214 GPa. Each 1% of volume changes a by 0.33% and c by 0.34%.", "The r²SCAN gap changes by +3 meV when squeezed and by −3 meV when stretched, so dE/d ln V is −0.31 eV and dE/dP is 1.4 meV per GPa.", "The least direct gap changes by +3 meV when squeezed and by −3 meV when stretched, so its dE/d ln V is −0.29 eV and its dE/dP is 1.4 meV per GPa.", "A slope of under 1 eV in the volume is within the method's error, so even its sign is unsure."]}, "run_times": {"this_property": ["r²SCAN relaxation in a fixed cell, 5 runs (8 atoms, 392 k-points): from 14 s (1 step) to 21 s (2 steps) on 4 vCPUs (AMD EPYC), summing to 88 s.", "r²SCAN single point with band energies, 3 runs (8 atoms, 216 k-points): from 21 s (bands at 123 k-points) to 23 s (bands at 138 k-points) on 4 vCPUs (AMD EPYC), summing to 66 s.", "Together these used 10 vCPU-minutes."]}}